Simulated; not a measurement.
{"formula": "Mn3O(SeO3)3", "space_group": "C2/m", "property": "relaxed structure and formation energy", "method": {"name": "r²SCAN+U (U = 1.7 eV on Mn)", "program": "dft", "known_error": "On oxides and halides with a U in our tests, it missed measured formation enthalpies by 0.03 eV per atom and volumes by 1% on average. Its competing phases and elements may have used any of our builds. Put on one zero, their energies agreed within 0.13 meV per atom in nine of ten, but about one magnetic run in fifty ended in another state."}, "notes": ["A learned potential took the relaxation's first steps, and DFT finished it. No distortion of lower symmetry was looked for, except any that an order of spins or orbitals brings, so the crystal may be unstable against one.", "The hull is built from a list of measured and predicted phases of these elements, in the same method. Most of those were relaxed by a learned potential and then loosely by DFT, which in a few left the potential's cell as it was.", "The energies of the metals with a U, and of O₂, F₂ and Cl₂, each have a shift that is fitted to measured formation enthalpies.", "A label such as Mn1 counts that element's sites, in the structure's order.", "The formation energy is relative to Mn's fitted energy, trigonal Se and O₂'s fitted energy.", "Our list of phases has no other structure of this formula, so none was compared.", "r²SCAN+U can choose the wrong magnetic order, or give one to a crystal that really has none."], "caution": "Some of these results are doubtful; see the notes after them.", "structure": {"cell": {"a": 15.663, "b": 6.687, "c": 9.737, "beta": 118.85}, "sites": [["Mn", "4e", 0.25, 0.25, 0], ["Mn", "4f", 0.25, 0.25, 0.5], ["Mn", "4i", 0.1162, 0, 0.0846], ["Se", "4i", 0.0276, 0, 0.3337], ["Se", "4i", 0.3619, 0, 0.3275], ["Se", "4i", 0.3893, 0, 0.8294], ["O", "4i", 0.0159, 0, 0.1417], ["O", "4i", 0.1926, 0, 0.9861], ["O", "4i", 0.2503, 0, 0.3285], ["O", "4i", 0.285, 0, 0.6546], ["O", "8j", 0.1004, 0.2001, 0.4087], ["O", "8j", 0.1342, 0.3041, 0.0795], ["O", "8j", 0.1501, 0.2992, 0.7867]], "relaxed_in": "r²SCAN+U (U = 1.7 eV on Mn)", "before_relaxation": {"source": "a calculated one from the Materials Project", "space_group": "C2/m", "cell": {"a": 15.614, "b": 6.698, "c": 9.684, "beta": 119.3}, "sites": [["Mn", "4e", 0.25, 0.25, 0], ["Mn", "4f", 0.25, 0.25, 0.5], ["Mn", "4i", 0.1176, 0, 0.0855], ["Se", "4i", 0.0286, 0, 0.3345], ["Se", "4i", 0.3641, 0, 0.3313], ["Se", "4i", 0.3886, 0, 0.8303], ["O", "4i", 0.0152, 0, 0.1421], ["O", "4i", 0.1941, 0, 0.984], ["O", "4i", 0.2514, 0, 0.3314], ["O", "4i", 0.2833, 0, 0.6497], ["O", "8j", 0.1034, 0.201, 0.4101], ["O", "8j", 0.1362, 0.304, 0.0805], ["O", "8j", 0.1487, 0.2989, 0.7845]]}}, "values": {"formation_energy_eV_per_atom": -1.445, "energy_above_hull_meV_per_atom": 0, "band_gap_eV": 0.0, "states_at_fermi_level_per_eV_per_atom": 0.05, "unenhanced_sommerfeld_coefficient_mJ_per_K2_per_mol_of_atoms": 0.12, "density_g_per_cm3": 4.18, "volume_Å3_per_atom": 13.96, "magnetic_order": "ferrimagnetic", "kind_of_order_is_decided_in_this_method": false, "net_moment_μB_per_formula_unit": 3.01, "dimensions_of_bonding": 3, "is_polar": false, "nearest_neighbours_Å": {"Se–O": 1.68, "Mn–O": 1.86}, "neighbours": {"Mn1": "6 O (2 at 1.87, 2 at 1.93 and 2 at 2.32 Å) [MnO₆ octahedron, uneven bonds, angles 75 to 105°]", "Mn2": "6 O (2 at 2.09, 2 at 2.14 and 2 at 2.36 Å) [MnO₆ octahedron, uneven bonds, angles 82 to 98°]", "Mn3": "6 O at 1.86 to 2.29 Å [MnO₆ octahedron, uneven bonds, angles 77 to 100°]", "Se1, Se2 and Se3": "3 O at 1.68 to 1.79 Å [SeO₃ trigonal pyramid]", "O1 and O6": "1 Se at 1.72 to 1.79 Å and 2 Mn (1 at 1.90 to 2.06 and 1 at 2.18 to 2.32 Å)", "O2": "3 Mn (1 at 1.86 and 2 at 1.87 Å)", "O3": "1 Se at 1.75 Å and 3 Mn (1 at 2.29 and 2 at 2.36 Å)", "O4": "1 Se at 1.70 Å and 2 Mn at 2.14 Å", "O5 and O7": "1 Se at 1.68 to 1.70 Å and 1 Mn at 1.93 to 2.09 Å (Se–O–Mn 128 to 134°)"}, "shortest_distances_of_other_pairs_Å": {"Mn–Mn": 3.09}, "lowest_mixture_of_other_formulas": [{"formula": "MnSeO3", "space_group": "P2_1/c", "share_of_atoms": 0.521, "formation_energy_eV_per_atom": -1.451, "structure_is_from": "the Materials Project"}, {"formula": "Mn(SeO3)2", "space_group": "P2_1/c", "share_of_atoms": 0.375, "formation_energy_eV_per_atom": -1.211, "structure_is_from": "the Materials Project"}, {"formula": "Mn2O3", "space_group": "Pbca", "share_of_atoms": 0.104, "formation_energy_eV_per_atom": -2.018, "structure_is_from": "the Materials Project"}], "energy_above_that_mixture_meV_per_atom": -25}, "notes_on_the_results": {"notes": ["The states at the Fermi level are averaged over about 0.1 eV. Its bands overlap so little that this average may be what gives it most of them, so they and the Sommerfeld coefficient are only rough.", "Through its 6 O, Mn1 shares edges with 2 Mn, and corners with 2 Mn (Mn–O–Mn 127°) and 4 Se. Through its 6 O, Mn2 shares edges with 2 Mn, and corners with 2 Mn (Mn–O–Mn 115°) and 6 Se. Through its 6 O, Mn3 shares edges with 3 Mn, and corners with 2 Mn (Mn–O–Mn 115°) and 5 Se. Through its 3 O, Se1 shares corners with 4 Mn. Through its 3 O, Se2 shares corners with 5 Mn. Through its 3 O, Se3 shares corners with 6 Mn.", "The relaxed crystal is itself among the listed phases, one from the Materials Project, and the Materials Project or the COD lists a sample in its space group.", "The magnetic order is undecided, since the lowest states are too close to rank with confidence.", "The gap depends on the order: in r²SCAN+U and on the same k-points, another state, with opposed spins and no net moment, has a gap of 0.25 eV.", "Occupations of the d shells' natural orbitals, out of 1 for each spin, with U = 1.7 eV on Mn: Mn1, majority 0.99 × 2, 0.98, 0.97, 0.48 and minority 0.25, 0.12, 0.09, 0.06, 0.05; Mn2, majority 1.00 × 3, 0.99, 0.97 and minority 0.10, 0.07, 0.03, 0.02 × 2; Mn3, majority 1.00, 0.99 × 2, 0.98, 0.49 and minority 0.23, 0.12, 0.08, 0.07, 0.05.", "The electrons with a U may settle in several states, and this is the lowest that a search found in this cell.", "Any gap is under 0.05 eV, as the valence and conduction bands touch or nearly do. They are at most 0.01 eV apart.", "The crystal comes out as a metal with its U, which suits insulators: a U favours moments, and an order of charges or orbitals that would open a gap can be missed."]}, "run_times": {"relaxation_and_ground_state": ["The learned potential PET-OMat, first guess at the structure, which DFT may not use (32 atoms): 12 s on 4 vCPUs (AMD EPYC).", "r²SCAN+U single point, 37 runs (spin-polarised): from 15 s (32 atoms, 24 k-points) to 2.2 min (64 atoms, 100 k-points) on 16 vCPUs (AMD EPYC), summing to 29 min.", "r²SCAN+U single point, 2 runs (32 atoms, 12 k-points, spin-polarised, light settings): 21 to 23 s each on 4 vCPUs (AMD EPYC).", "r²SCAN+U search for the lowest filling of the orbitals, 2 runs (32 atoms, spin-polarised, light settings): 44 s (12 k-points) and 2.3 min (9 k-points) on 4 vCPUs (AMD EPYC).", "r²SCAN+U relaxation (32 atoms, 100 k-points, spin-polarised, 8 steps): 95 s on 16 vCPUs (AMD EPYC).", "r²SCAN+U single point with band energies, 3 runs (32 atoms, 200 k-points, spin-polarised): from 54 s (bands at 10 k-points) to 1.8 min (bands at 156 k-points) on 16 vCPUs (AMD EPYC), summing to 3.9 min.", "Together these used 9.4 vCPU-hours."]}}